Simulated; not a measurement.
{"formula": "Ni2Pd9Pt", "space_group": "P4/mmm", "property": "Bader charges", "method": {"name": "r²SCAN, with Bader's analysis of the density", "program": "our DFT code", "known_error": "In our tests on over 100 crystals, our DFT code's and VASP's mean charges of an element differed by 0.01 e in the median, and by about 0.3 e at most, in perchlorates, where our DFT code's match a calculation with all the electrons."}, "notes": ["Sites are numbered by element in the order of the structure's list, and are given only where an element's atoms differ by 0.05 e or more.", "A Bader charge is not an oxidation state: in a salt it's usually smaller, and in an alloy it also counts how the atoms share the space.", "Our own script averages the atoms' charges, and gives any maximum of the density on a bond between two like atoms of a non-metal or metalloid to those atoms.", "Electrons between the atoms, as in an electride, count as an atom's unless the density has a maximum there.", "The values leave out spin–orbit coupling.", "The remaining notes are on the crystal's structure and ground state.", "r²SCAN can give a metal moments that are too large, or that the real one lacks, and can choose the wrong order."], "caution": "The crystal's structure or ground state is in some doubt; see the notes after the results.", "values": {"mean_charges_e": {"Ni": 0.38, "Pd": -0.06, "Pt": -0.23}, "charges_of_unlike_sites_e": {"Pd1": 0.05, "Pd2": -0.13, "Pd3": -0.1, "Pd4": -0.03}, "mean_basin_volumes_Å3": {"Ni": 11.2, "Pd": 14.9, "Pt": 16.9}}, "structure": {"cell": {"a": 3.864, "c": 11.597}, "sites": [["Ni", "2g", 0, 0, 0.3348], ["Pd", "1c", 0.5, 0.5, 0], ["Pd", "2e", 0, 0.5, 0.5], ["Pd", "2h", 0.5, 0.5, 0.3367], ["Pd", "4i", 0, 0.5, 0.1733], ["Pt", "1a", 0, 0, 0]], "relaxed_in": "r²SCAN", "starting_structure": "a calculated one from the Alexandria database"}, "ground_state": {"method": "r²SCAN", "program": "our DFT code", "energy_above_hull_meV_per_atom": 34, "magnetic_order": "ferromagnetic", "kind_of_order_is_decided_in_this_method": false}, "notes_on_the_results": {"notes": ["The remaining notes are on the crystal's structure and ground state.", "A distortion to a lower symmetry shifts atoms by up to 0.02 Å, which is averaged out in the structure that is given."]}, "run_times": {"this_property": ["Our DFT code, r²SCAN single point with Bader charges (48 atoms, 192 k-points, spin-polarised): 31 min on 16 vCPUs (AMD EPYC)."]}}